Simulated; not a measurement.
{"formula": "Y3Rh3Ga", "space_group": "Cmcm", "property": "optical response and colour of a metal", "method": {"name": "r²SCAN", "program": "dft", "known_error": "In our tests on 21 metals, its reflectance near 633 nm missed the measured one by 4 percentage points in the median, but by 19 to 28 in copper, TiN and AuAl₂, and in an earlier test by 38 in VN."}, "notes": ["The spectrum is that of independent particles, without local fields or spin–orbit coupling. The free electrons' damping isn't calculated, but taken as 0.1 eV. The transitions between bands are smeared by 0.1 eV, and their lifetimes, which would smooth peaks and dips, are left out.", "A reflectance is a flat surface's at normal incidence, and the colour is that of its mirror reflection in daylight. They and ε are means over polarisations. The film is free-standing and has that mean ε, and the sunlight is AM1.5G. The sphere is far smaller than the wavelength, and a value for a range is a mean over photon energy. The dip is the lowest clear local minimum from 390 to 750 nm, and its place is only rough.", "The lowest plasmon is taken as the first energy at which ε₁ rises through zero with an ε₂ under 2, or under 5 if that zero is sharp. The strongest peak of energy loss can lie far higher. Over 8 eV ε₁ often grazes zero, so the plasmon can be many eV wide, and another zero could have counted. Its energy hasn't been tested against measurement."], "structure": {"cell": {"a": 4.077, "b": 10.281, "c": 13.618}, "sites": [["Y", "4c", 0, 0.0226, 0.25], ["Y", "8f", 0, 0.2987, 0.1056], ["Rh", "4c", 0, 0.744, 0.25], ["Rh", "8f", 0, 0.4143, 0.5875], ["Ga", "4a", 0, 0, 0]], "relaxed_in": "r²SCAN", "starting_structure": "a calculated one from the Alexandria database"}, "values": {"unscreened_plasma_energy_of_free_electrons_eV": 3.01, "least_unscreened_plasma_energy_over_polarisations_eV": 2.21, "polarisation_of_plasmon_and_onset": "along a", "lowest_plasmon_eV": 12.46, "interband_onset_eV": null, "reflectance_percent": {"450 nm": 48, "550 nm": 47, "633 nm": 55, "650 nm": 55}, "permittivity_at_633_nm": {"ε1": -2.4, "ε2": 17}, "dip_in_reflectance": {"wavelength_nm": 550, "reflectance_percent": 47}, "interband_ε2": {"0.5 eV": 70, "0.75 eV": 56, "1 eV": 38, "1.25 eV": 25, "1.5 eV": 20, "2 eV": 16, "3 eV": 14, "5 eV": 7.1}, "plasmonic_quality_−ε1/ε2_at_633_nm": 0.14, "colour_CIELAB": {"L*": 75, "a*": 4, "b*": 0, "C*": 4}, "sunlight_absorbed_by_an_opaque_piece_percent": 42, "daylight_through_a_10_nm_film_percent": 30, "width_of_hyperbolic_range_eV": 0.0, "absorption_of_a_small_sphere_in_water_um2_per_um3": {"400 to 700 nm": 16, "700 to 1350 nm": 5.6}, "mean_interband_ε2_from_800_to_2500_nm": 40}, "ground_state": {"method": "r²SCAN", "program": "dft", "energy_above_hull_meV_per_atom": 22, "magnetic_order": "none"}, "notes_on_the_results": {"notes": ["The free electrons' plasma energy is 3.01 eV (4.1 along a, 2.2 along b and 2.3 along c). The plasmon is given for light polarised along a, where the crystal conducts best. With the transitions between bands, the lowest plasmon lies at 12.46 eV, where that polarisation's ε₁ rises through zero and ε₂, with the free electrons' part, is 1.1.", "For light polarised along a, the ε₂ of the transitions between bands is already over 1 at 0.3 eV, the lowest energy that is looked at, so no onset is given. A clear window, in which it stays under 1 just above the plasmon, is looked for only where the plasmon lies under 5 eV.", "At 633 nm, by axis, ε is −6.7 + 14i along a, 0.45 + 16i along b and −0.88 + 21i along c. Depending on the polarisation, it reflects 59% along a, 50% along b and 55% along c, a contrast of 10 points by the unrounded values.", "The absorption of a small sphere of it in water has no strong, clear peak between 0.5 and 5 eV, but rises to 68 μm² per μm³ by 5 eV. The sphere's plasmon needs ε₁ near −3.5 and a small ε₂.", "From 1.09 eV to 3.38 eV, ε₁ is negative for one polarisation and positive for another, and that is the widest of several such stretches. But to count as hyperbolic it has to be larger in size than ε₂ in both, and no such range is 0.05 eV wide. Within that stretch it comes nearest at 2.15 eV, where ε is −3.7 + 11i along a, 4.2 + 13i along b and 0.85 + 17i along c."]}, "run_times": {"this_property": ["r²SCAN single point with independent-particle optics (14 atoms, 288 k-points, 144-point k-mesh for the optics, 242 bands, k·p interpolation between the k-points): 69 s on 16 vCPUs (AMD EPYC)."]}}